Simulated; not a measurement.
{"material": "amorphous SiO₂/largely crystalline HfO₂ with an oxide layer of 75% Yb and 25% Be", "family": "dipole layers between amorphous silica and largely crystalline hafnia", "design": {"dopant": "Be", "codopant": "Yb", "share": 75}, "added_cations_1e14_per_cm2": {"Be": 1.81, "Yb": 5.44}, "method": "Learned potentials made this structure. NEP89 quenched the two films, and PET-MAD relaxed them, and then, with every mass set to 25 u, melted the middle of the stack at 5000 K, held it at 3200 K for 4.5 ps, cooled it to 1400 K in 9 ps and then to 100 K, and relaxed it. r²SCAN in VASP at 420 eV (PAW, Γ point, dipole correction) then relaxed it for up to 12 steps, towards 0.12 eV/Å. Atoms tagged 0 stayed where the potentials put them, and those tagged 2 moved as one body. A threshold shift is the vacuum step of a blank, which is the same stack with a layer of HfO₂, less this stack's. The learned potential is poor for open 4f shells, so it melted Lu in place of Yb, and only the DFT relaxation tells the two apart. There Yb is trivalent, with its 4f electrons held in the core, so their levels are left out of the gap. Our DFT code has no PAW file of Eu, Gd or Yb with 4f in the core, so VASP calculated these cells. The undoped ones are our DFT code's.", "check_against_measurements": "This method missed its check: for six elements, differences between mean shifts were 0.32 V off, where 0.25 was allowed and predicting no change gives 0.44. That supports a large change's direction, and not its size. The other quantities are unchecked. No measured shift was compared for Be. No measured shift was compared for Yb.", "limits": "There is no silicon channel, gate metal or fixed charge, and the layer was put at the interface by hand. The potentials have no explicit long-range electrostatics. PET-MAD's energies favour large dipoles more than r²SCAN's do, so it probably exaggerates differences between layers. The slab's free faces can set its gap. The melt's height is fixed by an assumed volume for each oxide, which the added thickness mostly repeats.", "note": "This is one small glass. Its step scatters from glass to glass by 0.6 to 1.2 V, depending on the layer, so only the mean of many is a prediction. A state's shares are of its weight inside VASP's PAW spheres, and another division would give other shares.", "zero_of_the_shifts": "The blank only adds HfO₂ to HfO₂, which should shift nothing, yet its vacuum step lies 0.26 ± 0.05 V from that of the stack with no layer, for an unknown cause. So the zero of these shifts is unsure by about that much, and those from the blank were mostly more negative than the measured ones.", "threshold_shift_of_all_cells_V": {"mean": -0.31, "standard_error": 0.082, "cells": 125, "mean_from_the_stack_with_no_layer": -0.051}, "r2SCAN": {"vacuum_step_hafnia_less_silica_eV": -0.615, "slab_gap_eV": 4.258, "highest_filled_state_shares": {"O": 0.92, "Si": 0.0, "Hf": 0.08, "Yb": 0.01, "Be": 0.0}, "lowest_empty_state_shares": {"O": 0.13, "Si": 0.0, "Hf": 0.87, "Yb": 0.0, "Be": 0.0}, "threshold_shift_V": -0.929, "largest_force_left_eV_per_angstrom": 0.351, "dopants": {"Be": {"effective_coordination_number": 2.91, "oxygen_bond_angstrom": 1.557, "share_of_its_oxygens_on_Si": 0.5, "share_of_its_oxygens_on_Hf": 0.17}, "Yb": {"effective_coordination_number": 5.52, "oxygen_bond_angstrom": 2.219, "share_of_its_oxygens_on_Si": 0.52, "share_of_its_oxygens_on_Hf": 0.48}}, "Si_O_Si_bridges": 41, "oxygens_on_one_Si": 14, "O_O_bonds": 0}, "structure_from_the_learned_potentials": {"cell_angstrom": [10.5, 10.5, 29.0], "elements": "O Si Si Si O O O Si O O O O O O O Si O O Si Si O O Si O O Si O O Si O Si O Si O Si O O O Si O O O O O Si Si O O O Si O O O O Si O O Si O O O O O Si O Si O Si Si Si O O O O O Hf O Hf O O Hf Hf Hf Hf Hf O O O Hf O O O O Hf O Hf O O O O O O O O O O O O O Hf O Hf Hf O Hf Hf O O O O Hf Hf O O O Hf O O Hf O Hf Hf Hf O O O Hf O O O O Hf O O Yb O O Be Be O O O O O O Yb Yb Yb O O Yb Yb O", "tags": "1110101001101010110001001000111010000111111011110110101010000101001110101111211111112121212222212212122212221221222111112111222111222211221221211111111111111111111", "positions_angstrom": [[7.67, 7.446, 12.751], [5.634, 9.653, 10.162], [2.776, 8.789, 10.715], [6.634, 8.382, 7.614], [3.247, 0.878, 13.68], [3.826, 2.789, 8.929], [5.313, 6.825, 13.426], [9.465, 2.589, 8.382], [0.504, 2.255, 7.918], [9.712, 8.124, 11.165], [1.487, 8.575, 9.759], [0.215, 10.23, 7.876], [4.041, 9.395, 9.878], [9.564, 5.928, 6.195], [5.76, 0.761, 10.369], [0.152, 10.073, 6.24], [1.479, 3.266, 10.632], [1.24, 9.975, 14.658], [8.408, 1.641, 5.945], [4.251, 2.934, 7.39], [5.741, 6.997, 7.616], [2.249, 9.561, 12.033], [5.97, 5.375, 7.537], [7.142, 5.053, 6.473], [8.147, 4.816, 11.311], [5.689, 0.572, 6.207], [8.088, 7.968, 7.071], [10.138, 7.206, 8.505], [0.394, 2.003, 10.881], [2.41, 5.376, 12.756], [6.703, 4.809, 10.564], [8.391, 1.663, 7.58], [3.078, 3.346, 10.249], [6.766, 9.087, 9.057], [2.854, 0.858, 6.253], [1.548, 0.157, 5.581], [4.211, 0.313, 5.537], [1.182, 0.812, 10.086], [0.242, 7.539, 9.999], [7.231, 0.747, 14.515], [6.027, 3.414, 10.998], [10.129, 7.21, 13.713], [3.328, 4.935, 10.328], [4.683, 4.481, 7.09], [9.228, 8.08, 12.76], [6.149, 7.336, 12.126], [6.021, 6.235, 10.972], [9.528, 2.332, 10.005], [3.076, 2.492, 6.328], [8.037, 9.893, 14.885], [0.961, 6.207, 10.615], [6.43, 4.784, 8.973], [7.743, 5.118, 14.001], [9.149, 4.119, 7.986], [8.569, 4.285, 12.837], [2.651, 0.53, 7.863], [3.281, 7.339, 11.245], [9.586, 7.378, 6.972], [9.504, 0.503, 5.547], [8.792, 3.213, 5.547], [6.974, 1.133, 5.357], [3.744, 2.408, 11.4], [6.045, 9.573, 6.702], [5.336, 2.014, 11.345], [5.433, 1.809, 7.244], [8.686, 4.574, 6.492], [0.366, 1.768, 12.436], [2.456, 9.98, 13.579], [2.441, 5.957, 11.25], [1.196, 0.878, 8.497], [8.958, 9.523, 13.558], [10.424, 8.464, 6.074], [10.266, 1.524, 17.789], [8.432, 6.494, 16.091], [1.767, 2.752, 19.919], [1.451, 6.784, 17.691], [10.289, 1.192, 21.828], [3.428, 3.921, 19.513], [5.277, 5.066, 19.242], [10.489, 5.484, 17.417], [6.838, 6.698, 14.907], [8.334, 1.206, 18.245], [1.699, 1.338, 18.514], [10.471, 9.173, 19.517], [6.789, 4.971, 23.217], [2.048, 1.39, 16.433], [5.04, 8.923, 23.581], [5.038, 2.54, 19.931], [5.04, 7.555, 22.111], [10.23, 7.922, 17.956], [3.285, 3.721, 21.631], [6.789, 6.439, 21.822], [10.292, 3.72, 21.634], [10.288, 4.97, 23.22], [3.287, 1.192, 21.825], [6.947, 8.924, 19.516], [5.036, 3.674, 23.581], [1.542, 8.92, 23.583], [8.715, 10.143, 19.413], [10.288, 6.44, 21.826], [3.434, 2.803, 17.877], [1.541, 3.673, 23.593], [1.538, 0.863, 23.643], [8.539, 0.866, 23.642], [6.844, 8.778, 15.023], [8.535, 6.118, 23.64], [6.796, 3.719, 21.633], [5.04, 0.864, 23.635], [8.181, 5.02, 19.088], [5.039, 2.305, 22.11], [6.796, 8.968, 21.628], [5.056, 1.497, 17.846], [1.538, 7.555, 22.108], [1.538, 6.116, 23.64], [8.54, 7.557, 22.109], [4.894, 6.668, 18.09], [3.552, 8.952, 14.346], [4.964, 8.071, 19.857], [1.409, 9.686, 17.906], [2.934, 5.608, 18.465], [10.289, 10.217, 23.214], [3.041, 9.127, 19.543], [3.418, 8.069, 17.7], [5.223, 6.211, 16.097], [3.291, 6.44, 21.826], [6.791, 10.22, 23.213], [10.291, 8.969, 21.627], [8.302, 2.289, 19.916], [6.868, 3.724, 19.542], [1.467, 10.483, 20.126], [1.538, 2.308, 22.117], [8.541, 2.309, 22.115], [3.288, 10.216, 23.212], [8.544, 3.674, 23.592], [1.752, 6.614, 15.731], [6.811, 2.598, 17.758], [3.288, 4.969, 23.217], [6.792, 1.191, 21.823], [8.596, 7.719, 19.96], [5.041, 6.117, 23.643], [8.542, 8.923, 23.584], [8.765, 6.543, 18.073], [3.288, 8.968, 21.626], [1.549, 7.725, 19.888], [10.237, 5.643, 15.094], [4.752, 0.493, 16.171], [6.447, 0.083, 18.489], [7.215, 1.787, 13.401], [2.141, 2.903, 15.803], [5.798, 1.566, 12.806], [2.983, 3.892, 14.956], [3.63, 0.287, 18.626], [5.863, 8.871, 11.607], [8.836, 10.37, 16.221], [0.636, 3.079, 15.213], [2.882, 9.82, 16.329], [5.167, 10.498, 14.192], [3.444, 5.924, 14.616], [6.789, 7.514, 18.057], [8.226, 2.745, 13.004], [1.516, 3.393, 13.262], [0.102, 1.04, 15.573], [10.148, 4.53, 13.149]]}, "structure_after_r2SCAN": {"cell_angstrom": [10.5, 10.5, 29.0], "elements": "O Si Si Si O O O Si O O O O O O O Si O O Si Si O O Si O O Si O O Si O Si O Si O Si O O O Si O O O O O Si Si O O O Si O O O O Si O O Si O O O O O Si O Si O Si Si Si O O O O O Hf O Hf O O Hf Hf Hf Hf Hf O O O Hf O O O O Hf O Hf O O O O O O O O O O O O O Hf O Hf Hf O Hf Hf O O O O Hf Hf O O O Hf O O Hf O Hf Hf Hf O O O Hf O O O O Hf O O Yb O O Be Be O O O O O O Yb Yb Yb O O Yb Yb O", "tags": "1110101001101010110001001000111010000111111011110110101010000101001110101111211111112121212222212212122212221221222111112111222111222211221221211111111111111111111", "positions_angstrom": [[7.983, 7.514, 12.632], [5.737, 9.755, 10.187], [2.893, 8.775, 10.588], [6.634, 8.382, 7.614], [3.445, 0.794, 13.361], [3.826, 2.789, 8.929], [5.655, 6.873, 13.365], [9.465, 2.589, 8.382], [0.504, 2.255, 7.918], [9.959, 8.214, 11.062], [1.68, 8.526, 9.543], [0.215, 10.23, 7.876], [4.165, 9.487, 9.875], [9.564, 5.928, 6.195], [5.828, 0.871, 10.457], [0.152, 10.073, 6.24], [1.533, 3.246, 10.618], [1.533, 9.892, 14.554], [8.408, 1.641, 5.945], [4.251, 2.934, 7.39], [5.741, 6.997, 7.616], [2.238, 9.451, 11.898], [5.97, 5.375, 7.537], [7.142, 5.053, 6.473], [8.388, 4.803, 11.106], [5.689, 0.572, 6.207], [8.088, 7.968, 7.071], [10.138, 7.206, 8.505], [0.441, 1.979, 10.914], [2.642, 5.351, 12.66], [6.876, 4.887, 10.519], [8.391, 1.663, 7.58], [3.107, 3.402, 10.205], [6.766, 9.087, 9.057], [2.854, 0.858, 6.253], [1.548, 0.157, 5.581], [4.211, 0.313, 5.537], [1.205, 0.793, 10.083], [0.401, 7.557, 9.898], [7.487, 0.555, 14.104], [6.11, 3.574, 11.053], [10.43, 7.092, 13.543], [3.374, 4.978, 10.176], [4.683, 4.481, 7.09], [9.57, 8.064, 12.653], [6.45, 7.428, 12.076], [6.311, 6.38, 10.874], [9.579, 2.307, 10.012], [3.076, 2.492, 6.328], [8.405, 9.87, 14.682], [1.093, 6.239, 10.569], [6.43, 4.784, 8.973], [7.898, 5.06, 13.709], [9.149, 4.119, 7.986], [8.828, 4.235, 12.636], [2.651, 0.53, 7.863], [3.455, 7.347, 11.122], [9.586, 7.378, 6.972], [9.504, 0.503, 5.547], [8.792, 3.213, 5.547], [6.974, 1.133, 5.357], [3.823, 2.595, 11.44], [6.045, 9.573, 6.702], [5.425, 2.178, 11.407], [5.433, 1.809, 7.244], [8.686, 4.574, 6.492], [0.584, 1.706, 12.47], [2.654, 9.888, 13.392], [2.578, 5.992, 11.176], [1.196, 0.878, 8.497], [9.41, 9.498, 13.441], [10.424, 8.464, 6.074], [10.731, 1.479, 17.513], [8.9, 6.174, 15.875], [2.308, 2.61, 19.619], [1.944, 6.587, 17.479], [10.822, 1.055, 21.5], [3.97, 3.754, 19.201], [5.798, 4.906, 18.94], [10.999, 5.295, 17.236], [7.283, 6.594, 14.794], [8.808, 1.083, 17.926], [2.133, 1.22, 18.223], [10.968, 9.027, 19.202], [7.322, 4.834, 22.888], [2.483, 1.303, 16.157], [5.573, 8.786, 23.253], [5.549, 2.37, 19.605], [5.573, 7.418, 21.782], [10.747, 7.739, 17.663], [3.817, 3.584, 21.302], [7.321, 6.302, 21.494], [10.825, 3.584, 21.305], [10.821, 4.833, 22.891], [3.819, 1.055, 21.497], [7.466, 8.786, 19.191], [5.568, 3.537, 23.253], [2.074, 8.783, 23.254], [9.218, 9.974, 19.006], [10.82, 6.303, 21.498], [3.958, 2.708, 17.521], [2.073, 3.536, 23.265], [2.07, 0.726, 23.315], [9.071, 0.729, 23.314], [7.389, 8.644, 14.999], [9.068, 5.981, 23.312], [7.328, 3.582, 21.305], [5.572, 0.727, 23.307], [8.683, 4.875, 18.884], [5.572, 2.168, 21.781], [7.329, 8.831, 21.299], [5.536, 1.34, 17.519], [2.071, 7.418, 21.779], [2.07, 5.979, 23.312], [9.072, 7.42, 21.78], [5.365, 6.549, 17.88], [3.821, 8.901, 14.082], [5.475, 7.944, 19.552], [1.802, 9.619, 17.639], [3.46, 5.478, 18.259], [10.821, 10.08, 22.885], [3.528, 9.032, 19.255], [3.856, 7.944, 17.443], [5.658, 6.075, 15.921], [3.823, 6.304, 21.498], [7.324, 10.083, 22.884], [10.824, 8.832, 21.298], [8.788, 2.134, 19.614], [7.369, 3.556, 19.227], [1.978, 10.351, 19.842], [2.071, 2.17, 21.789], [9.073, 2.172, 21.786], [3.82, 10.079, 22.884], [9.076, 3.538, 23.263], [2.241, 6.422, 15.522], [7.292, 2.452, 17.439], [3.82, 4.832, 22.889], [7.325, 1.054, 21.494], [9.118, 7.588, 19.653], [5.573, 5.98, 23.315], [9.075, 8.786, 23.255], [9.282, 6.354, 17.836], [3.821, 8.831, 21.297], [2.065, 7.606, 19.578], [10.768, 5.477, 14.881], [5.156, 0.346, 15.857], [6.906, -0.056, 18.2], [7.414, 1.814, 13.264], [2.728, 2.838, 15.628], [5.908, 1.797, 12.872], [3.573, 3.732, 14.677], [4.068, 0.161, 18.268], [6.041, 8.988, 11.645], [9.175, 10.563, 15.941], [1.185, 3.163, 15.053], [3.266, 9.699, 16.101], [5.414, 10.432, 13.847], [3.941, 5.769, 14.433], [7.297, 7.345, 17.782], [8.445, 2.69, 12.749], [2.03, 3.238, 13.079], [0.511, 1.132, 15.287], [10.407, 4.4, 12.99]]}, "run_times": ["melt and quench of 2 cells with the learned potential PET-MAD, 64 runs (163 atoms): 3,358 to 9,322 s each on 4 vCPUs (AMD EPYC).", "r²SCAN relaxation in VASP, 128 runs (163 atoms): 1,114 to 22,033 s each on 16 vCPUs (AMD EPYC, Intel Xeon).", "HSE06 single point in VASP, 4 runs (163 atoms): 1,211 to 2,397 s each on 16 vCPUs (AMD EPYC, Intel Xeon)."]}